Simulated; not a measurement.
{"formula": "Sc4CuIn3", "space_group": "P4/mmm", "property": "Bader charges", "method": {"name": "r²SCAN, with Bader's analysis of the density", "program": "our DFT code", "known_error": "In our tests on over 100 crystals, our DFT code's and VASP's mean charges of an element differed by 0.01 e in the median, and by about 0.3 e at most, in perchlorates, where our DFT code's match a calculation with all the electrons."}, "notes": ["Sites are numbered by element in the order of the structure's list, and are given only where an element's atoms differ by 0.05 e or more.", "A Bader charge is not an oxidation state: in a salt it's usually smaller, and in an alloy it also counts how the atoms share the space.", "Our own script averages the atoms' charges, and gives any maximum of the density on a bond between two like atoms of a non-metal or metalloid to those atoms.", "Electrons between the atoms, as in an electride, count as an atom's unless the density has a maximum there.", "The remaining notes are on the crystal's structure and ground state.", "r²SCAN can give a metal moments that are too large, or that the real one lacks, and can choose the wrong order."], "caution": "The crystal's structure or ground state is in some doubt; see the notes after the results.", "structure": {"cell": {"a": 3.271, "c": 15.702}, "sites": [["Sc", "2g", 0, 0, 0.0999], ["Sc", "2g", 0, 0, 0.366], ["Cu", "1c", 0.5, 0.5, 0], ["In", "1d", 0.5, 0.5, 0.5], ["In", "2h", 0.5, 0.5, 0.2325]], "relaxed_in": "r²SCAN", "starting_structure": "a calculated one from the Alexandria database"}, "values": {"mean_charges_e": {"Sc": 1.35, "Cu": -1.58, "In": -1.27}, "charges_of_unlike_sites_e": {"Sc1": 1.43, "Sc2": 1.27}, "mean_basin_volumes_Å3": {"Sc": 13.1, "Cu": 22.9, "In": 30.9}}, "ground_state": {"method": "r²SCAN", "program": "our DFT code", "energy_above_hull_meV_per_atom": 19, "magnetic_order": "antiferromagnetic", "kind_of_order_is_decided_in_this_method": false}, "notes_on_the_results": {"notes": ["The remaining notes are on the crystal's structure and ground state.", "The magnetic order is undecided, since the lowest states are too close to rank with confidence."]}, "run_times": {"this_property": ["Our DFT code, r²SCAN single point with Bader charges (8 atoms, 512 k-points, spin-polarised): 2.3 min on 4 vCPUs (AMD EPYC)."]}}